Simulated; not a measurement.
{"title": "an adsorbed RuCl taking Cl from the terrace, and leaving as RuCl₂, on Ru(0001) with 6 Cl on the cell's terrace", "sort": "a metal adatom's uptake of a ligand, and its desorption", "process": "chemical etching, by neutral molecules or atoms in a vacuum, with no ions, light or solvent", "equation": "*RuCl + *Cl → RuCl₂(g)", "notation": "A star marks an atom or group that is bound to the metal, and (g) one molecule in the gas. The adatom is written with every ligand that touches it, whether or not that also touches the terrace.", "surface": "Ru(0001), with one Ru adatom as *RuCl, and 6 further Cl on the terrace in each cell (6.0 per nm²). A learned potential relaxed 240 arrangements, and DFT 3 of the lowest that have just those ligands on the adatom, a further Cl near it and a whole terrace. The lowest that kept those ligands and the terrace in DFT is used, and another form may be lower.", "series": [{"series": "A metal's adatom takes a ligand from the terrace and desorbs (the element that it takes: Cl; the atoms of that element that it already has: 1; its other ligands, which are O atoms: 0; the atoms of that element on the cell's terrace: 6)", "what_changes": "the metal and its face", "here": "Ru on Ru(0001)"}, {"series": "A metal's adatom takes a ligand from the terrace and desorbs (the metal and its face: Ru on Ru(0001); the element that it takes: Cl; its other ligands, which are O atoms: 0; the atoms of that element on the cell's terrace: 6)", "what_changes": "the atoms of that element that it already has", "here": 1}, {"series": "A metal's adatom takes a ligand from the terrace and desorbs (the metal and its face: Ru on Ru(0001); the element that it takes: Cl; the atoms of that element that it already has: 1; the atoms of that element on the cell's terrace: 6)", "what_changes": "its other ligands, which are O atoms", "here": 0}, {"series": "A metal's adatom takes a ligand from the terrace and desorbs (the metal and its face: Ru on Ru(0001); the element that it takes: Cl; the atoms of that element that it already has: 1; its other ligands, which are O atoms: 0)", "what_changes": "the atoms of that element on the cell's terrace", "here": 6}], "method": {"slab": "The slab was cut from the bulk crystal, with 4 atomic layers. The lowest 2 are held at the bulk's places. For this record DFT relaxed all but the 32 held atoms of the slab's 72 (Ru₆₅Cl₇), in a periodic cell of 10.79 by 10.79 Å at 120° (1.01 nm²) that is 22.5 Å high.", "dft": "Plane-wave PAW DFT, with a cutoff of 510 eV (around which the plane waves fade out), a 3×3 mesh of k-points shifted from Γ by 0.5 and 0.5 of a step, Gaussian smearing of 0.2 eV and a dipole correction. Each gas is one molecule in a box, at the same cutoff. Structures were converged on r²SCAN+rVV10's own forces, to 0.03 eV/Å unless a doubt says otherwise, by our optimiser, in which a learned potential only chooses the next point. Each energy is then a single point with a search for lower electronic states, magnetic ones included. The values in rev-vdW-DF2 and RPBE are such single points on r²SCAN+rVV10's structures, and not those methods' own minima or saddles. RPBE has no dispersion term, so can put a state that dispersion binds, as it does a large adsorbed molecule, far too high.", "search": "Paths were searched with the potential PET-MAD (PET-MAD-S 1.6, learned from r²SCAN without spin), with D3(BJ) added. From 8 choices of reacting atoms it relaxed 386 poses with the bonds half made, tried to climb from 33 of them to saddles, and drove the bonds from 40 other starts, and found 58 paths, repeats included. The choices were of these sorts: with Cl pulled along the terrace; with Cl pulled off the terrace. 9 of the lowest paths were then tried in DFT. The record gives the lowest, preferring those without side reactions. Each saddle has a negative curvature in DFT, and was followed down on both sides. A lower path, or another reaction altogether, may exist. Beside those counts, a second search from 62 new starts, with another learned potential, offered DFT four further paths. Lastly, a learned potential tried 117 hops, turns and uptakes, in search of a lower route, with any minima that the terrace's symmetry or an exchange of like atoms relates taken as one. That gave none.", "zero_point_terms": "They are harmonic, from the vibrations of 8 atoms at and around the reacting bonds, with all the others held.", "warnings": "The optimiser's points go through the program's interface for dynamics, which can warn of a trajectory's energy whenever the search jumps to an unrelated structure. A real change of electronic state at a given structure shows against its single point, and is then listed as a doubt."}, "known_errors": ["This sort of step hasn't been checked against measurements. In a related check of 14 measured bonds of H, O, Cl and I atoms to metals, r²SCAN+rVV10 overbound by a mean 12% (28% in the four with a halogen), where RPBE erred by 5%.", "In 25 such steps whose site and path were searched again, from other seeds and harder, the barrier moved by a mean 0.09 eV (16%). It fell by 0.1 to 0.2 eV in four, and rose by 0.1 to 0.5 eV in six. ", "Energies are electronic ones, extrapolated to no smearing, with no zero-point, thermal or entropy terms and no spin–orbit coupling. They hold for this slab and coverage, and the slab's size wasn't varied for this case.", "The adatom stands for one that a step edge, an ion or earlier etching has supplied, and the cost of making it isn't included. Real metals often etch through a thicker reacted layer, or as dimers and trimers, which weren't calculated."], "doubts": ["The leaving molecule has an open shell, for which semilocal DFT without spin–orbit coupling is less sure. That bears only on the energies to the gas."], "reacting_bonds": {"mechanism_searched": "The adatom binds one more Cl, which may also stay bound to the terrace. The path ends at the adsorbed RuCl₂, if that has a minimum, and the desorption is then given only as an energy.", "bonds_to_form": ["Ru65–Cl67"], "bonds_free_to_break_or_stay": ["Ru57–Cl67", "Ru61–Cl67"]}, "outcome": "One saddle was found on the path. The step's largest rise is from the surface before the step to the products apart. At the path's end the new ligand is on 1 terrace atom.", "values": [{"quantity": "barrier", "definition": "The energy of the saddle less that of the surface before the step.", "eV": {"r²SCAN+rVV10": 0.14, "rev-vdW-DF2": 0.18, "RPBE": 0.15}, "agreement": "The slab's 2 methods with dispersion span 0.04 eV, or 29% of r²SCAN+rVV10's value.", "zero_point_term_to_add_eV": {"r²SCAN+rVV10": -0.01}}, {"quantity": "reverse barrier", "definition": "The energy of the saddle less that of the path's end.", "eV": {"r²SCAN+rVV10": 0.06, "rev-vdW-DF2": 0.09, "RPBE": 0.08}, "agreement": "The slab's 2 methods with dispersion span 0.03 eV.", "zero_point_term_to_add_eV": {"r²SCAN+rVV10": -0.02}}, {"quantity": "largest rise", "definition": "Each method's own largest rise from one state to a later one, between the reactants and the products, among the states that it calculated. In r²SCAN+rVV10 it's from the surface before the step to the products apart.", "eV": {"r²SCAN+rVV10": 4.0, "rev-vdW-DF2": 4.35, "RPBE": 2.62}, "agreement": "The slab's 2 methods with dispersion span 0.35 eV, or 9% of r²SCAN+rVV10's value.", "zero_point_term_to_add_eV": {"r²SCAN+rVV10": -0.04}}, {"quantity": "reaction energy", "definition": "The energy of the products apart less that of the surface before the step. It's negative where the step releases energy. The surface after is the lowest of 3 relaxed forms.", "eV": {"r²SCAN+rVV10": 4.0, "rev-vdW-DF2": 4.35, "RPBE": 2.62}, "agreement": "The slab's 2 methods with dispersion agree on the sign, and span 0.35 eV, or 9% of r²SCAN+rVV10's value. RPBE, without dispersion, has the same sign as r²SCAN+rVV10.", "zero_point_term_to_add_eV": {"r²SCAN+rVV10": -0.04}}, {"quantity": "reaction energy before anything leaves", "definition": "The energy of the path's end less that of the surface before the step. The path's end may not be the adsorbed product's lowest form.", "eV": {"r²SCAN+rVV10": 0.08, "rev-vdW-DF2": 0.09, "RPBE": 0.07}, "agreement": "The slab's 2 methods with dispersion agree on the sign, and span 0.01 eV. RPBE, without dispersion, has the same sign as r²SCAN+rVV10.", "zero_point_term_to_add_eV": {"r²SCAN+rVV10": 0.0}}, {"quantity": "desorption energy of what leaves", "definition": "The energy of the products apart less that of the path's end. It includes the surface's relaxation afterwards, and no barrier to it was searched for. The path's end may not be the adsorbed product's lowest form.", "eV": {"r²SCAN+rVV10": 3.91, "rev-vdW-DF2": 4.27, "RPBE": 2.56}, "agreement": "The slab's 2 methods with dispersion agree on the sign, and span 0.36 eV, or 9% of r²SCAN+rVV10's value. RPBE, without dispersion, has the same sign as r²SCAN+rVV10.", "zero_point_term_to_add_eV": {"r²SCAN+rVV10": -0.04}}, {"quantity": "reaction energy to the lowest adsorbed product found", "definition": "The energy of the lowest adsorbed product of a separate search, to which no path was calculated, less that of the surface before the step. In it the adatom is on 3 terrace atoms, and has Cl at 2.30 Å (on 1 terrace atom) and Cl at 2.33 Å (on 1 terrace atom).", "eV": {"r²SCAN+rVV10": -0.54, "rev-vdW-DF2": -0.45, "RPBE": -0.25}, "agreement": "The slab's 2 methods with dispersion agree on the sign, and span 0.09 eV, or 17% of r²SCAN+rVV10's value. RPBE, without dispersion, has the same sign as r²SCAN+rVV10."}, {"quantity": "desorption energy from the lowest adsorbed product found", "definition": "The energy of the products apart less that of this adsorbed product. No barrier to it was searched for.", "eV": {"r²SCAN+rVV10": 4.53, "rev-vdW-DF2": 4.81, "RPBE": 2.87}, "agreement": "The slab's 2 methods with dispersion agree on the sign, and span 0.28 eV, or 6% of r²SCAN+rVV10's value. RPBE, without dispersion, has the same sign as r²SCAN+rVV10."}], "rate_constants": {"about": "log₁₀ of rates in s⁻¹ over one saddle at one site, by harmonic transition-state theory. Each takes its method's energies, and r²SCAN+rVV10's quantum vibrations of the atoms that the zero-point terms cover, with those under 50 cm⁻¹ raised to that. The spread is that of the methods with dispersion. It isn't the whole error, since tunnelling, other paths, anharmonic motion and the other atoms' entropy are left out. None is given where a barrier is too low for the theory, or from a molecule that the method binds by under 3kT. They haven't been checked against measurements, and aren't rates of growth or etching.", "tables": [{"of": "From the surface before the step over the saddle. The products lie above this saddle, so the whole step can be far slower.", "rates": [{"celsius": 25, "log10_per_second": {"r²SCAN+rVV10": 10.5, "rev-vdW-DF2": 9.8, "RPBE": 10.3}, "spread_in_decades": 0.7}, {"celsius": 250, "log10_per_second": {"r²SCAN+rVV10": 11.5, "rev-vdW-DF2": 11.1, "RPBE": 11.4}, "spread_in_decades": 0.4}, {"celsius": 600, "log10_per_second": {"r²SCAN+rVV10": 12.0, "rev-vdW-DF2": 11.8, "RPBE": 11.9}, "spread_in_decades": 0.2}]}, {"of": "Backwards from the path's end over the saddle.", "rates": [{"celsius": 25, "log10_per_second": {"r²SCAN+rVV10": null, "rev-vdW-DF2": 11.4, "RPBE": 11.5}}, {"celsius": 250, "log10_per_second": {"r²SCAN+rVV10": null, "rev-vdW-DF2": 12.1, "RPBE": 12.1}}]}]}, "notes": ["In the surface after the step the other adsorbed Cl atoms are in the lowest arrangement that was relaxed for this record, so the energies to the gas include their rearranging.", "In rev-vdW-DF2 the atoms' moments differ much from r²SCAN+rVV10's in the surface before the step and the saddle.", "In RPBE the atoms' moments differ much from r²SCAN+rVV10's in the surface before the step and the saddle."], "states": {"about": "All of these are r²SCAN+rVV10's, unless a key names another method. An atom's number is its place in the cell, and a bonded neighbour is any atom within about 1.3 times the sum of the covalent radii, which at a saddle can be a mere contact. Energies count from the surface before the step, with any arriving gas far away. An imaginary wavenumber is from DFT's curvature along a direction that the optimiser's model gave, so its size is a lower limit. Atoms' moments are Hirshfeld's. Where a molecule has no bound empty level, its LUMO is a state of its box. A d band's centre is taken from 10 eV below the Fermi level to 5 eV above. The dipole is the whole cell's, and is positive where its positive end is on top.", "in_order": [{"state": "the surface before the step", "is": "a minimum", "energy_eV": 0.0, "lengths_Å": {"Ru65–Cl67": 3.38, "Ru57–Cl67": 2.41, "Ru61–Cl67": 2.64}, "bonded_neighbours_Å": {"Ru57": "Cl67 2.41, 9 Ru at 2.56 to 2.72", "Ru61": "9 Ru at 2.54 to 2.71, Cl67 2.64", "Ru65": "Cl66 2.22, Ru55 2.24, Ru59 2.46, Ru60 2.51", "Cl67": "Ru57 2.41, Ru60 2.46, Ru61 2.64"}, "bader_charges_e": {"Ru57": 0.13, "Ru61": 0.17, "Ru65": 0.37, "Cl67": -0.45}, "moments_muB": {"cell": 1.06, "Ru57": 0.0, "Ru61": 0.0, "Ru65": 0.71, "Cl67": 0.01}, "work_function_eV": 5.68, "d_band_centres_from_the_fermi_level_eV": {"Ru57": -1.86, "Ru61": -1.89, "Ru65": -1.66}, "dipole_e_Å": -0.32}, {"state": "the path's start", "is": "a minimum", "energy_eV": -0.01, "lengths_Å": {"Ru65–Cl67": 3.3, "Ru57–Cl67": 2.4, "Ru61–Cl67": 2.88}}, {"state": "the saddle", "is": "a saddle", "energy_eV": 0.14, "lengths_Å": {"Ru65–Cl67": 2.54, "Ru57–Cl67": 2.9, "Ru61–Cl67": 3.38}, "angles_deg": {"Ru57–Cl67–Ru65": 115, "Ru61–Cl67–Ru65": 107}, "imaginary_wavenumber_per_cm": 73, "bonded_neighbours_Å": {"Ru57": "9 Ru at 2.56 to 2.73", "Ru61": "9 Ru at 2.54 to 2.72, Cl72 2.60", "Ru65": "Cl66 2.24, Cl67 2.54, Ru55 2.26, Ru59 2.51, Ru60 2.58", "Cl67": "Ru60 2.38, Ru65 2.54"}, "bader_charges_e": {"Ru57": 0.07, "Ru61": 0.16, "Ru65": 0.49, "Cl67": -0.47}, "moments_muB": {"cell": 1.19, "Ru57": 0.01, "Ru61": -0.01, "Ru65": 0.99, "Cl67": 0.04}, "work_function_eV": 5.67, "dipole_e_Å": -0.32, "other_bonds_since_the_reactants": "Ru61–Cl72 formed"}, {"state": "the path's end", "is": "a minimum", "energy_eV": 0.08, "lengths_Å": {"Ru65–Cl67": 2.34, "Ru57–Cl67": 3.4, "Ru61–Cl67": 3.58}, "bonded_neighbours_Å": {"Ru57": "9 Ru at 2.54 to 2.70", "Ru61": "9 Ru at 2.54 to 2.72, Cl72 2.56", "Ru65": "Cl66 2.24, Cl67 2.34, Ru55 2.25, Ru59 2.43, Ru60 2.69", "Cl67": "Ru65 2.34, Ru60 2.39"}, "bader_charges_e": {"Ru57": 0.03, "Ru61": 0.15, "Ru65": 0.51, "Cl67": -0.44}, "work_function_eV": 5.63, "dipole_e_Å": -0.3, "other_bonds_since_the_reactants": "Ru61–Cl72 formed"}, {"state": "the surface after the step", "is": "a minimum", "bonded_neighbours_Å": {"Ru57": "9 Ru at 2.54 to 2.72", "Ru61": "Cl70 2.48, 9 Ru at 2.57 to 2.72"}, "bader_charges_e": {"Ru57": -0.01, "Ru61": 0.11}, "work_function_eV": 5.11, "dipole_e_Å": 0.0}, {"state": "the leaving gas", "is": "a molecule of RuCl₂", "lengths_Å": {"Ru65–Cl67": 2.23}, "bonded_neighbours_Å": {"Ru65": "Cl66 2.23, Cl67 2.23", "Cl67": "Ru65 2.23"}, "bader_charges_e": {"Ru65": 1.02, "Cl67": -0.51}, "moments_muB": {"molecule": 4.0, "Ru65": 3.38, "Cl66": 0.31, "Cl67": 0.31}, "homo_lumo_gap_eV": {"r²SCAN+rVV10": 1.46}}]}, "structures": {"about": "Positions in Å of the reacting groups and the atoms that hold them, with the vacuum along +z. The minima and saddles are r²SCAN+rVV10's. The slab is periodic in its plane, so two bonded atoms may be printed a cell apart.", "the path's start": "Ru55 1.24 5.39 12.32; Ru57 1.35 10.11 12.30; Ru59 4.15 5.41 12.38; Ru60 2.67 7.88 12.40; Ru61 4.04 10.12 12.26; Ru65 2.49 6.01 14.08; Cl66 2.18 5.52 16.23; Cl67 2.25 9.29 14.36", "the saddle": "Ru55 1.25 5.39 12.35; Ru57 1.33 10.10 12.31; Ru59 4.13 5.42 12.40; Ru60 2.69 7.89 12.35; Ru61 4.04 10.15 12.26; Ru65 2.44 6.05 14.15; Cl66 2.34 5.05 16.15; Cl67 2.20 8.54 14.59", "the path's end": "Ru55 1.22 5.40 12.33; Ru57 1.33 10.12 12.29; Ru59 4.16 5.42 12.39; Ru60 2.69 7.87 12.38; Ru61 4.02 10.14 12.27; Ru65 2.51 5.83 14.13; Cl66 2.26 4.72 16.06; Cl67 2.48 8.08 14.76"}, "run_times": ["search for an adatom's site with the learned potential PET-MAD and D3(BJ), 2 runs (72 atoms): 494 to 534 s each on 16 vCPUs (AMD EPYC).", "r²SCAN+rVV10 relaxation, with the learned potential PET-MAD choosing the steps, 10 runs (69 to 72 atoms): 104 to 1,763 s each on 16 vCPUs (AMD EPYC, Intel Xeon).", "r²SCAN+rVV10 single point, with a search for lower electronic states, 13 runs (69 to 72 atoms): 447 to 2,362 s each on 16 vCPUs (AMD EPYC, Intel Xeon, Intel Xeon 6975P-C).", "r²SCAN+rVV10 relaxations of a molecule in the DFT code, from several shapes and spins (3 atoms): 1,335 s on 8 vCPUs (AMD EPYC).", "starts for a second search with the learned potential PET-MAD and D3(BJ), 2 runs (72 atoms): 173 to 263 s each on 8 vCPUs (AMD EPYC).", "searches for saddles and their ends with a learned potential, and not DFT, 7 runs (72 atoms): 2 to 56 s each on one shared H100.", "single points on a second search's paths with the learned potential PET-MAD and D3(BJ), 2 runs (72 atoms): 39 to 54 s each on 4 vCPUs (AMD EPYC, Intel Xeon).", "search for the step's paths with the learned potential PET-MAD and D3(BJ), 2 runs (72 atoms): 1,453 to 1,514 s each on 16 vCPUs (AMD EPYC).", "r²SCAN+rVV10 search for saddles and their ends in the DFT code, with the learned potential PET-MAD choosing the steps (72 atoms): 10,982 s on 16 vCPUs (Intel Xeon).", "relaxations with the learned potential PET-MAD and D3(BJ) (69 atoms): 463 s on 8 vCPUs (AMD EPYC).", "r²SCAN+rVV10 relaxation of a molecule in the DFT code, with the learned potential PET-MAD choosing the steps, 2 runs (3 atoms): 97 to 119 s each on 8 vCPUs (AMD EPYC).", "r²SCAN+rVV10 single point of a molecule in the DFT code, with a search for lower electronic states, 2 runs (3 atoms): 40 to 54 s each on 8 vCPUs (AMD EPYC).", "rev-vdW-DF2 single point of a molecule in the DFT code, with a search for lower electronic states (3 atoms): 42 s on 8 vCPUs (AMD EPYC).", "RPBE single point of a molecule in the DFT code, with a search for lower electronic states (3 atoms): 23 s on 8 vCPUs (AMD EPYC).", "rev-vdW-DF2 single point, with a search for lower electronic states, 2 runs (72 atoms): 369 to 448 s each on 16 vCPUs (AMD EPYC, Intel Xeon).", "RPBE single point, with a search for lower electronic states, 2 runs (72 atoms): 303 to 356 s each on 16 vCPUs (AMD EPYC).", "rev-vdW-DF2 single points on 3 structures in the DFT code, with a search for lower electronic states (72 atoms): 668 s on 16 vCPUs (AMD EPYC).", "RPBE single points on 3 structures in the DFT code, with a search for lower electronic states (72 atoms): 2,016 s on 16 vCPUs (Intel Xeon).", "r²SCAN+rVV10 force constants by finite differences in the DFT code, 4 runs (69 to 72 atoms): 908 to 3,383 s each on 16 vCPUs (AMD EPYC, Intel Xeon, Intel Xeon 6975P-C).", "r²SCAN+rVV10 force constants by finite differences in the DFT code (3 atoms): 163 s on 8 vCPUs (AMD EPYC).", "relaxations with a learned potential, and not DFT (72 atoms): 1 s on one shared H100."]}